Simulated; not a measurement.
{"formula": "LiMn5I12", "space_group": "C2/m", "property": "Bader charges", "method": {"name": "r²SCAN+U+rVV10 (U = 1.7 eV on Mn), with Bader's analysis of the density", "program": "our DFT code", "known_error": "In our tests on over 100 crystals, our DFT code's and VASP's mean charges of an element differed by 0.01 e in the median, and by about 0.3 e at most, in perchlorates, where our DFT code's match a calculation with all the electrons."}, "notes": ["A Bader charge is not an oxidation state: in a salt it's usually smaller, and in an alloy it also counts how the atoms share the space.", "Our own script averages the atoms' charges, and gives any maximum of the density on a bond between two like atoms of a non-metal or metalloid to those atoms.", "Electrons between the atoms, as in an electride, count as an atom's unless the density has a maximum there.", "The values leave out spin–orbit coupling.", "The remaining notes are on the crystal's structure and ground state.", "r²SCAN+U+rVV10 can choose the wrong magnetic order, or give one to a crystal that really has none."], "caution": "The crystal's structure or ground state is in some doubt; see the notes after the results.", "values": {"mean_charges_e": {"Li": 0.9, "Mn": 1.21, "I": -0.58}, "mean_basin_volumes_Å3": {"Li": 4.0, "Mn": 13.3, "I": 44.2}}, "structure": {"cell": {"a": 7.12, "b": 12.335, "c": 13.913, "beta": 99.83}, "sites": [["Li", "2a", 0, 0, 0], ["Mn", "2d", 0, 0.5, 0.5], ["Mn", "4g", 0, 0.3333, 0], ["Mn", "4h", 0, 0.1665, 0.5], ["I", "4i", 0.1256, 0, 0.3771], ["I", "4i", 0.301, 0, 0.8784], ["I", "8j", 0.126, 0.3334, 0.3778], ["I", "8j", 0.2113, 0.1707, 0.1215]], "relaxed_in": "r²SCAN+U+rVV10 (U = 1.7 eV on Mn)", "starting_structure": "a guess, made by putting other elements into another crystal's structure, and relaxing or resizing it with learned potentials"}, "ground_state": {"method": "r²SCAN+U+rVV10", "program": "our DFT code", "energy_above_hull_meV_per_atom": 21, "magnetic_order": "ferromagnetic", "kind_of_order_is_decided_in_this_method": false}, "notes_on_the_results": {"notes": ["The remaining notes are on the crystal's structure and ground state.", "The magnetic order is undecided, since the lowest states are too close to rank with confidence.", "The ground state's Fermi level lies about 0.2 eV below a gap of about 2.5 eV, with 1 hole between them for every 18 atoms.", "The crystal comes out as a metal with its U, which suits insulators: a U favours moments, and an order of charges or orbitals that would open a gap can be missed."]}, "run_times": {"this_property": ["Our DFT code, r²SCAN+U+rVV10 single point with Bader charges (18 atoms, 160 k-points, spin-polarised): 4.5 min on 16 vCPUs (Intel Xeon)."]}}